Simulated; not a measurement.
{"film": "amorphous In–Ga–Zn oxide (In:Ga:Zn = 3:2:1)", "defect": "one added H", "method": "Plane-wave PAW DFT in VASP 6.6.1, with the potentials In_d, Ga_d_GW, Zn, O and H, at 450 eV, in a periodic amorphous cell of about 72 metal atoms, made self-consistent at the one k-point (¼, ¼, ¼). Each run begins with a rough one in PBEsol, which in a charged cell gives a BRMIX warning, as it starts from neutral atoms. Every run is a single point at a structure that r²SCAN relaxed in our DFT code, in a cell that a learned potential had quenched. A defect's structure is a minimum from a search about one site. It needn't be the lowest there, nor its charge the stable one. The cell has one defect for about 100 O, and a uniform background cancels any charge. Its O are matched to the perfect film's by the least movement, which also names any vacant site, and a distance from the defect is from the nearest of that site and its H. r²SCAN and LAK are meta-GGAs, and HSE06 is a screened hybrid. A shift is a core electron's binding energy, as XPS sees it, less its element's mean in the perfect cell. An initial-state shift has no hole, and is that of the depth of r²SCAN's 1s level, for the metals too. A shift with the hole comes from the cost in total energy of taking an electron from one atom's O 1s, In 3d, Ga 2p or Zn 2p shell and out of the cell, while the valence electrons relax, without spin, and the atoms and the other core electrons are held. That cost less the 1s level's depth is set against its mean over eight O, or two atoms of that metal, drawn at random from the perfect cell, and the difference is added to the initial-state shift. A defect's cell is aligned with the perfect one on the levels of the half of the atoms that lie furthest from the defect. The atoms described are any hydroxyl's O, the nearest metal to any H on metal and, where electrons are trapped, the nearby metal or pair of metals whose spheres gain most s electrons in r²SCAN. Beside an H, those must also match the metals that hold the electrons in our DFT code. If that leaves no O or no metal, the most changed one is added, which is that within 4 Å whose 1s level the defect moves most, up or down. In, Ga and Zn count as bonded to O within 2.65, 2.35 and 2.5 Å, and to H within 2.45, 2.2 and 2.25, and H to O within 1.3.", "film's_making": "The film is modelled by 8 cubic, periodic and stoichiometric cells of 174 atoms, with no surface and no hydrogen of their own. A learned potential cooled each from a melt, at 10 K/ps from 1,900 to 700 K, at no pressure. r²SCAN relaxed the cells to zero pressure, though a cube keeps a shear stress of about 1 GPa, and aged them: it put a vacancy (neutral, and +2) or a proton at each O, or a hydride beside each metal atom, relaxed, undid that and relaxed again, and kept any form that was over 0.04 eV lower with no O–O or metal–metal bond. A wider search can still find lower ones. A sputtered or ALD film isn't made so, and its structure may differ.", "known_errors": "An initial-state shift can have the wrong sign beside a defect: in our first 450 or so defects, r²SCAN's hole added 0.4 to 1.0 eV at a hydroxyl, and took 0.3 to 1.0 eV from a metal with trapped electrons, 0.2 ± 0.1 from a hydride's metal and 0.1 ± 0.2 from an O beside a vacancy. Beside a charged defect that was alone, with no free carriers, the shifts would be roughly 0.2 eV higher for each positive charge and lower for each negative one, which can be 100% of them, and that isn't added. The few drawn atoms leave the zero of the shifts with a hole unsure by about 0.04 eV, or 8% of a shift of 0.5 eV. In five defects' cells, a cutoff of 600 eV or four k-points moved r²SCAN's shifts by at most 0.01 eV, or 2% of their mean size. Between gases, such shifts were within about 5% of those of PySCF with all electrons, though each metal had only two or three gases. No larger cell was tried, and no second code has repeated a film.", "lab_check": "Against hydroxyls' measured O 1s shifts in eight crystalline hydroxides and oxyhydroxides, r²SCAN's were 14% (0.16 eV) off on average, mostly too small, which passes our bar of 25%. LAK's and HSE06's were 12% off. In amorphous InGaZnO₄, ZnGa₂O₄ and ZnAl₂O₄, seven separations of O 1s from a metal's line, less the same in that metal's own oxide, were 92% (0.23 eV) off in r²SCAN, which misses that bar, though the sources themselves scatter by 0.1 to 0.3 eV. The shifts of metal–metal bonds in GaSe and InSe had the right sign and were 33% too small, but are too few for a test. No shift at a vacancy or a hydride was checked.", "series": "XPS shifts: added H atoms in amorphous In–Ga–Zn oxide (In:Ga:Zn = 3:2:1)", "cell": {"name": "cell 4, site 167", "atoms_with_no_defect": "In36 Ga24 Zn12 O102", "side_Å": 13.03, "film's_density_g/cm³": 6.15}, "charge": "+1", "hydrogen_is": "a hydroxyl", "atoms_within_4_Å_of_the_defect_or_described_below,_by_their_numbers_in_this_cell,_xyz_in_Å": "H 174: 0.00 0.00 0.00; O 121: -0.55 -0.13 0.80; O 80: 0.87 -0.14 -1.50; Zn 63: -2.39 -0.38 0.22; Ga 59: 0.10 -1.80 -1.66; Zn 65: 0.35 0.04 2.49; O 138: 0.82 2.62 0.13; O 90: -1.75 -1.66 -1.45; In 26: 2.35 1.49 -0.88; O 159: -1.58 1.43 -2.11; O 155: 1.18 -2.78 -0.50; In 21: -1.07 2.86 -0.65; In 19: 0.23 0.96 -3.20; O 133: 1.90 1.29 2.45; O 167: -2.64 2.21 0.65; O 74: 3.48 -0.49 0.02; In 28: 2.61 -2.26 0.98; Ga 56: 1.24 2.88 1.89; O 91: 1.48 2.41 -2.55; O 129: -1.16 0.38 3.70; O 169: 0.99 -1.49 3.56", "atoms": [{"line": "O 1s of atom 121", "is": "a hydroxyl's O", "neighbours_(and_how_many_O_each_metal_has)": "Zn at 1.93 Å (4 O), Zn at 1.94 Å (4 O); H at 0.983 Å", "from_the_defect_Å": 0.98, "in_the_perfect_film": "Ga at 1.84 Å (4 O), Zn at 1.91 Å (4 O), Zn at 1.92 Å (5 O)", "moved_from_there_Å": 0.28, "initial-state_shift_in_r²SCAN_eV": 0.04, "of_which_the_change_from_the_perfect_film_eV": 0.47, "shift_with_the_hole_eV": {"r²SCAN": 0.76, "LAK": 0.88, "HSE06": 0.73}}, {"line": "Ga 2p of atom 59", "is": "the most changed metal within 4 Å", "neighbours": "O at 1.84, 1.87, 1.87 and 1.92 Å; nearest metal In at 3.17 Å", "from_the_defect_Å": 2.46, "in_the_perfect_film": "O at 1.82, 1.84, 1.86 and 1.87 Å; nearest metal Zn at 2.87 Å", "moved_from_there_Å": 1.11, "initial-state_shift_in_r²SCAN_eV": 0.13, "of_which_the_change_from_the_perfect_film_eV": 0.67, "shift_with_the_hole_eV": {"r²SCAN": 0.08, "LAK": 0.07, "HSE06": 0.09}}], "other_atoms_within_4_Å": {"columns": "the atom (and its neighbours), its distance from the defect in Å, its initial-state shift in r²SCAN, and the change in that from the perfect film, in eV", "rows": ["O 80 (In2Ga) 1.74 -0.33 0.30", "Zn 63 (4 O, was 5 O) 2.43 0.12 0.11", "Zn 65 (4 O) 2.52 -0.17 0.02", "O 138 (In2Ga) 2.74 0.05 -0.05", "O 90 (InGaZn2) 2.82 0.27 0.40", "In 26 (6 O) 2.92 -0.20 0.21", "O 159 (In3Zn) 3.00 -0.47 -0.01", "O 155 (In3Ga) 3.07 0.50 0.13", "In 21 (5 O) 3.12 -0.12 -0.06", "In 19 (6 O) 3.35 -0.65 0.03", "O 133 (Ga2Zn) 3.36 0.40 -0.06", "O 167 (In2Ga, was In2GaZn) 3.51 -0.23 -0.32", "O 74 (In3Ga) 3.51 0.88 0.19", "In 28 (5 O) 3.59 0.45 0.19", "Ga 56 (4 O) 3.66 -0.10 -0.07", "O 91 (In3) 3.81 -1.05 0.11", "O 129 (In2Zn2) 3.90 -0.36 -0.05", "O 169 (In2Zn) 3.98 -0.17 0.08"]}, "initial-state_shifts_in_r²SCAN_of_the_cell's_101_O_other_than_a_hydroxyl's": {"mean_change_from_the_perfect_film_of_the_11_within_4_Å_eV": 0.07, "greatest_eV": {"here": 0.88, "at_the_same_sites_in_the_perfect_film": 0.91}, "number_over_+0.8_eV": {"here": 2, "at_the_same_sites_in_the_perfect_film": 1}}, "rough_addition_to_the_shifts_beside_the_defect_if_it_were_alone,_with_no_background_or_free_carriers,_as_a_point_charge_in_the_film's_calculated_static_permittivity_eV": 0.18, "mean_seconds_for_one_hole_on_16_vCPUs,_with_the_last_two_starting_from_r²SCAN's_orbitals": {"the start in PBEsol": 332, "r²SCAN": 524, "LAK": 595, "HSE06": 3307}, "run_times": ["r²SCAN ground state, with core levels and field gradients, in VASP, 2 runs (174 to 175 atoms): 516 to 548 s each on 16 vCPUs (AMD EPYC).", "single points with a core hole in r²SCAN, then LAK, then HSE06, in VASP, 2 runs (175 atoms): 3,847 to 5,673 s each on 16 vCPUs (AMD EPYC).", "LAK ground state, with core levels and field gradients, in VASP (175 atoms): 743 s on 16 vCPUs (AMD EPYC).", "HSE06 ground state, with core levels and field gradients, in VASP (175 atoms): 3,690 s on 16 vCPUs (AMD EPYC)."]}